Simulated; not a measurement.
{"formula": "CuCoO3", "space_group": "R-3", "property": "relaxed structure and formation energy", "method": {"name": "r²SCAN+U (U = 3 eV on Cu and 2.3 eV on Co)", "program": "dft", "known_error": "On oxides, oxysalts and halides of mono- and divalent Cu in our tests, each left out of the fit of its elements' energies, it missed measured formation enthalpies by 0.02 eV per atom on average. Its competing phases and elements may have used one too. Put on one zero, their energies agreed within 0.13 meV per atom in nine of ten, but about one magnetic run in fifty ended in another state."}, "notes": ["A learned potential took the relaxation's first steps, and DFT finished it. No distortion of lower symmetry was looked for, except any that an order of spins or orbitals brings, so the crystal may be unstable against one.", "The hull is built from a list of measured and predicted phases of these elements, in the same method. Most of those were relaxed by a learned potential and then loosely by DFT, which in a few left the potential's cell as it was.", "The energies of the metals with a U, and of O₂, F₂ and Cl₂, each have a shift that is fitted to measured formation enthalpies.", "The formation energy is relative to Cu's fitted energy, Co's fitted energy and O₂'s fitted energy.", "Our list of phases has no other structure of this formula, so none was compared.", "In our tests on ten oxides and oxychlorides of divalent Cu, the gap in r²SCAN with a U missed measured ones by 0.4 eV on average, and was from 1.0 too narrow to 0.4 too wide.", "r²SCAN+U can choose the wrong magnetic order, or give one to a crystal that really has none.", "Where Cu is beyond divalent, the gap and the moments can be false: r²SCAN with a U gave both to LaCuO₃, whose films are paramagnetic metals (Wang et al., arXiv:2504.07369, 2025)."], "values": {"formation_energy_eV_per_atom": -0.85, "energy_above_hull_meV_per_atom": 86, "band_gap_eV": 1.06, "gap_is_direct": false, "least_direct_gap_eV": 1.19, "density_g_per_cm3": 6.29, "volume_Å3_per_atom": 9.0, "magnetic_order": "antiferromagnetic", "kind_of_order_is_decided_in_this_method": true, "net_moment_μB_per_formula_unit": 0.0, "dimensions_of_bonding": 3, "is_polar": false, "nearest_neighbours_Å": {"Co–O": 1.89, "Cu–O": 1.94}, "neighbours": {"Cu": "6 O (3 at 1.94 and 3 at 2.04 Å) [CuO₆ octahedron, angles 77 to 101°]", "Co": "6 O (3 at 1.89 and 3 at 1.90 Å) [CoO₆ octahedron, angles 84 to 98°]", "O": "2 Co at 1.89 and 1.90 Å and 2 Cu at 1.94 and 2.04 Å"}, "shortest_distances_of_other_pairs_Å": {"Cu–Co": 2.61, "Co–Co": 2.81, "Cu–Cu": 2.85}, "lowest_mixture_of_other_formulas": [{"formula": "Co3O4", "space_group": "Fd-3m", "share_of_atoms": 0.467, "formation_energy_eV_per_atom": -1.309, "structure_is_from": "the Materials Project"}, {"formula": "CuO", "space_group": "C2/c", "share_of_atoms": 0.4, "formation_energy_eV_per_atom": -0.813, "structure_is_from": "the Materials Project"}, {"formula": "O2", "share_of_atoms": 0.133}], "energy_above_that_mixture_meV_per_atom": 86}, "structure": {"cell": {"a": 4.85, "c": 13.247}, "sites": [["Cu", "6c", 0, 0, 0.1467], ["Co", "6c", 0, 0, 0.344], ["O", "18f", 0.0106, 0.3095, 0.2533]], "relaxed_in": "r²SCAN+U (U = 3 eV on Cu and 2.3 eV on Co)", "before_relaxation": {"source": "a calculated one from the Open Quantum Materials Database", "space_group": "R-3", "cell": {"a": 4.834, "c": 13.246}, "sites": [["Cu", "6c", 0, 0, 0.1452], ["Co", "6c", 0, 0, 0.3435], ["O", "18f", 0.0143, 0.3116, 0.254]]}}, "notes_on_the_results": {"notes": ["Through its 6 O, Cu shares a face with 1 Co, edges with 3 Cu, and corners with 9 Co. Through its 6 O, Co shares a face with 1 Cu, edges with 3 Co, and corners with 9 Cu.", "Occupations of the d shells' natural orbitals, out of 1 for each spin, with U = 2.3 eV on Co and 3 eV on Cu: Cu, majority 0.99 × 5 and minority 1.00, 0.99 × 2, 0.58 × 2; Co, majority 0.99, 0.97 × 2, 0.35 × 2 and minority 0.98, 0.96 × 2, 0.33 × 2.", "The band gap is indirect, from the zone-boundary point k = (0.5, 0, 0.5) to the zone-boundary point k = (0, 0.5, 1). The least direct gap lies at the zone-boundary point k = (0.5, 0, 0.5). Here k is in the reciprocal axes of the conventional cell."]}, "run_times": {"relaxation_and_ground_state": ["The learned potential PET-OMat, first guess at the structure, which DFT may not use (10 atoms): 7 s on 4 vCPUs (AMD EPYC).", "r²SCAN+U single point, 9 runs (10 atoms): from 8 s (6×6×6 k-mesh, light settings) to 30 s (432 k-points, spin-polarised) on 4 vCPUs (AMD EPYC), summing to 2.7 min.", "r²SCAN+U single point, 8 runs (spin-polarised): from 7 s to 17 s (both of those: 20 atoms, 108 k-points, light settings) on 16 vCPUs (AMD EPYC), summing to 1.7 min.", "r²SCAN+U relaxation (10 atoms, 6×6×6 k-mesh, spin-polarised, 7 steps): 14 s on 16 vCPUs (AMD EPYC).", "r²SCAN+U relaxation (10 atoms, 100 k-points, spin-polarised, 5 steps): 19 s on 4 vCPUs (AMD EPYC).", "r²SCAN+U single point, 3 runs (10 atoms, spin-polarised): from 44 s (320 k-points, light settings) to 1.8 min (98 k-points) on 4 vCPUs (AMD EPYC), summing to 3.6 min.", "r²SCAN+U single point with band energies, 2 runs (10 atoms, 432 k-points, spin-polarised): 15 s (bands at 45 k-points) and 17 s (bands at 146 k-points) on 16 vCPUs (AMD EPYC).", "Together these used 67 vCPU-minutes."]}}